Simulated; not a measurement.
{"formula": "BaZn2As2", "space_group": "Fddd", "property": "electric field gradients and quadrupole couplings", "method": {"name": "r²SCAN+rVV10", "program": "dft", "known_error": "In our tests on 74 crystals, 83 quadrupole couplings of various elements lay typically 10% from the measured ones, and within 25% four times in five, though small ones can be far off."}, "notes": ["The gradients are for atoms at rest. Vzz is the tensor's principal value of largest size. A coupling is the size of eQVzz/h, for the isotope's tabulated quadrupole moment Q (Stone, IAEA, INDC(NDS)-0833, 2021)."], "caution": "The crystal's structure or ground state is in some doubt; see the notes after the results.", "structure": {"origin_choice": 2, "cell": {"a": 8.235, "b": 10.699, "c": 10.869}, "sites": [["Ba", "8a", 0.125, 0.125, 0.125], ["Zn", "16f", 0.125, 0.4958, 0.125], ["As", "16g", 0.125, 0.125, 0.4287]], "relaxed_in": "r²SCAN+rVV10", "starting_structure": "a calculated one from the Alexandria database"}, "values": {"sites": {"Ba": {"Vzz_1e21_V_per_m2": 4.96, "asymmetry": 0.53, "isotope": "137Ba", "quadrupole_coupling_size_MHz": 28.3, "highest_NQR_line_MHz": 14.8}, "Zn": {"Vzz_1e21_V_per_m2": -0.86, "asymmetry": 0.12, "isotope": "67Zn", "quadrupole_coupling_size_MHz": 2.55, "highest_NQR_line_MHz": 0.762}, "As": {"Vzz_1e21_V_per_m2": -8.0, "asymmetry": 0.03, "Vzz_axis": "at 89° to its shortest bond (to Zn)", "isotope": "75As", "quadrupole_coupling_size_MHz": 60.2, "highest_NQR_line_MHz": 30.1}}}, "ground_state": {"method": "r²SCAN+rVV10", "program": "dft", "energy_above_hull_meV_per_atom": 59, "magnetic_order": "none"}, "notes_on_the_results": {"notes": ["Among the atoms of As, Vzz lies along 2 different directions.", "By Löwdin's projections, As's p orbital along the axis of Vzz holds 1.52 electrons, and the two across it 1.47 each on average. These counts move charge from anions to cations, so they compare only between sites with like neighbours, and to about 0.03 electron. In our tests an imbalance of under 0.2 electron followed the gradient poorly.", "The remaining notes are on the crystal's structure and ground state.", "The crystal lies 59 meV per atom above another structure of this formula, a measured one (COD 7221354) in space group Pnma.", "In r²SCAN+rVV10, a gap as narrow as this crystal's is often half the real one, or less."]}, "run_times": {"this_property": ["r²SCAN+rVV10 single point with electric field gradients (10 atoms, 192 k-points): 29 s on 4 vCPUs (Intel Xeon).", "r²SCAN+rVV10 single point (10 atoms, 192 k-points): 22 s on 4 vCPUs (AMD EPYC).", "Together these used 3.4 vCPU-minutes."]}}